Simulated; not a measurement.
{"formula": "Cu2RhF6", "space_group": "Pnnm", "property": "lattice thermal conductivity", "of": {"temperature_K": 600}, "method": {"name": "the phonons' Boltzmann equation with three-phonon, four-phonon and isotope scattering but none by electrons or spins, and wave-like tunnelling between branches, on forces from r²SCAN", "program": "The DFT code, phono3py 4.13 and FourPhonon 1.3, with our own scripts for the force constants", "known_error": "In our tests near 300 K, some in PBEsol, crystals that were too anharmonic for this method or had imaginary modes came out at 0.3 to 4 times the measured value."}, "notes": ["The crystal is taken as perfectly ordered, and any mixing of its elements on one kind of site, as in a solid solution, would usually lower the conductivity, and greatly if their masses differ widely.", "An element's sites are numbered in the order in which the structure lists them.", "The supercells' electrons are smeared by 0.2 eV, which weakens any anomaly that comes from the Fermi surface.", "Wavevectors q are in the reciprocal axes of the conventional cell.", "The remaining notes are on the crystal's structure and ground state.", "Without a U, r²SCAN can turn an insulating oxide or halide with moments into a metal.", "r²SCAN can give a metal moments that are too large, or that the real one lacks, and can choose the wrong order."], "caution": "Some of these results are doubtful; see the notes after them.", "values": {"conductivity_W_per_m_K": null}, "structure": {"cell": {"a": 4.689, "b": 5.659, "c": 8.69}, "sites": [["Cu", "4e", 0, 0, 0.1851], ["Rh", "2c", 0, 0.5, 0], ["F", "4g", 0.1758, 0.1766, 0], ["F", "8h", 0.2444, 0.6444, 0.1633]], "relaxed_in": "r²SCAN", "starting_structure": "a calculated one from the Alexandria database"}, "ground_state": {"method": "r²SCAN", "program": "dft", "energy_above_hull_meV_per_atom": 88, "magnetic_order": "ferromagnetic", "kind_of_order_is_decided_in_this_method": false}, "notes_on_the_results": {"notes": ["The conductivity isn't settled, since in displacements as large as thermal motion's at 600 K the cubic forces are 31.7% of the harmonic ones, and we trust force constants of the lattice at rest only up to 30%. The fitted force constants give no imaginary phonon.", "Its phonons' widths are on average 13.6% of their frequencies, where we trust this perturbation theory only up to 8%. The solution itself came to 1.31 W/(m K), as a mean over directions. That and the figures below may be far off, and count as no values. In our tests, crystals that were too anharmonic mostly came out at 0.4 to 0.9 times their measured conductivities, but CuI at 4 times. The force constants were fitted to the forces in 78 randomly displaced supercells, without the long-range forces of Born charges, which need a gap.", "By direction, the solution came to 0.89 W/(m K) along a, 1.32 along b and 1.72 along c.", "The forces are those of the ferromagnetic state that was calculated, at 0 K. Heat that the spins carry is left out, and so is their scattering of phonons. That scattering would lower the lattice's part, above all where the spins are disordered. In r²SCAN the crystal has no gap, or one of under 0.1 eV. Heat that electrons carry, which is most of a good metal's, is left out, and so is their scattering of phonons. In our test, InAs, InSb and black phosphorus, whose calculated gaps are under 0.1 eV, came within 13% of their measured conductivities. Cu, TiC and θ-TaN came within 15% of the lattice's part in published calculations that have that scattering, but W was 4 times as high. Al was about 2 to 3.5 times as high as published even without it. TiN, HfN, TaC and NbC, which were checked for their high values, were 4 to 9 times as high as published lattice parts.", "The heat capacity is 3.11 MJ/(m³ K). In displacements as large as classical thermal motion's, the cubic forces are 32% of the harmonic ones. The strongest bonds set that figure, which says little of a loosely held atom. Over all the modes, most of which carry little heat, the phonons' widths are on average 13.6% of their frequencies. Four-phonon collisions make 23% of the scattering of those that carry the heat.", "Half of the heat is carried by phonons below 47 cm⁻¹, and nine tenths below 121, in a spectrum that reaches 502 and whose widest gap runs from 366 to 418. Half is carried by free paths of over 5.7 nm, in modes that hold 1.0% of the heat capacity. Half is carried by phonons that are faster than 1.9 km/s, and half by those that live longer than 2.3 ps. These medians follow whichever modes still carry the heat, so more scattering can raise them.", "By frequency, in steps of 20 cm⁻¹ from zero, the shares of the heat are 13, 29, 24, 15, 5, 4, 2, 2 and 2%, with 4% above 180. By branch, counted from the lowest at each wavevector, the first 6 carry 25, 22, 24, 7, 5 and 2%, and the other 48 together 16%.", "These are the 8 modes with the largest shares of the heat on this mesh of 405 wavevectors, each with its number of equivalent wavevectors, its frequency, speed and lifetime, and their joint share: branch 3 at q = (0, 0, 1/5), ×2, 40 cm⁻¹, 5.0 km/s, 6.7 ps, 3.7%; branch 3 at q = (1/9, 0, 1/5), ×4, 47 cm⁻¹, 4.4 km/s, 3.6 ps, 2.6%; branch 3 at q = (0, 1/9, 1/5), ×4, 46 cm⁻¹, 4.5 km/s, 3.4 ps, 2.4%; branch 3 at q = (1/9, 1/9, 1/5), ×8, 52 cm⁻¹, 4.1 km/s, 2.2 ps, 2.4%; branch 3 at q = (1/9, 0, 0), ×2, 22 cm⁻¹, 2.8 km/s, 13 ps, 2.3%; branch 1 at q = (1/9, 1/9, 0), ×4, 18 cm⁻¹, 1.8 km/s, 19 ps, 2.1%; branch 2 at q = (0, 1/9, 0), ×2, 14 cm⁻¹, 2.1 km/s, 26 ps, 1.9%; branch 2 at q = (0, 0, 1/5), ×2, 17 cm⁻¹, 2.2 km/s, 16 ps, 1.7%. The modes nearest Γ also stand for the longer waves that the mesh misses, so their shares, and those of the lowest frequencies, depend on the mesh. The four-phonon rates are sampled at random, so the lifetime and share of a mode that is scattered mostly that way can be far off.", "It would be 21% higher without four-phonon scattering, the same with one isotope of each element, and the same by relaxation times, which treat every collision as resisting the flow. Tunnelling between modes gives 39% of it, or 0.51 W/(m K), which is left out of the shares of the heat above. Our own correction for the longest sound waves, which phono3py's mesh samples poorly, gives 8% of the conductivity. In grains of 100 nm, whose walls scatter every phonon, it is 1.23 W/(m K), or 94% as much. That includes 0.51 W/(m K) of tunnelling, which was calculated again with the walls' scattering added to the modes' widths. Of the heat in those grains, tunnelling aside, half is carried below 50 cm⁻¹ and nine tenths below 131, and the lowest three branches carry 68%. With tunnelling, the conductivity within such a grain is 0.83 W/(m K) along a, 1.25 along b and 1.61 along c. Tunnelling isn't calculated again for the mean values without four-phonon scattering and with one isotope of each element, but is held at 0.51 W/(m K).", "By the fitted force constants, the lowest optical mode at Γ is 50 cm⁻¹, with 55% of its kinetic energy on F (48% on F2) and 45% on Cu; and the lowest mode of the waves that double the cell, at q = (0, 0, 1/2), is 39 cm⁻¹, moving the atoms mostly along a, with 38% of its kinetic energy on Cu, 36% on F (27% on F2) and 27% on Rh. Under 40 cm⁻¹ the fit can be off by tens of cm⁻¹, and can hide a weak instability. A mode can be low because its atoms are heavy, so these shares needn't show which atom is held most loosely.", "At 600 K its phonons are strongly damped. Heat then also shifts their frequencies, which is left out, and can change the value by a third or more.", "A separate calculation of its harmonic spectrum, by frozen waves, found no imaginary mode at its own wavevectors.", "The remaining notes are on the crystal's structure and ground state.", "The magnetic order is undecided, since the lowest states are too close to rank with confidence."]}, "run_times": {"this_property": ["Drawing of randomly displaced supercells: 2 s on 4 vCPUs (AMD EPYC).", "r²SCAN single point, 82 runs (spin-polarised): from 68 s (54 atoms, 36 k-points) to 13 min (90 atoms, 48 k-points) on 16 vCPUs, summing to 4.3 h.", "phono3py and FourPhonon, phonon Boltzmann transport with three-phonon scattering and randomly sampled four-phonon processes, after a fit of force constants to given forces (18 atoms, 405 three-phonon q-points): 3.1 min on 16 vCPUs (AMD EPYC).", "Together these used 69 vCPU-hours."]}}